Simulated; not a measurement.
{"material": "amorphous SiO₂/largely crystalline HfO₂ with an oxide layer of 50% Dy and 50% Sm", "family": "dipole layers between amorphous silica and largely crystalline hafnia", "design": {"dopant": "Dy", "codopant": "Sm", "share": 50}, "added_cations_1e14_per_cm2": {"Dy": 3.63, "Sm": 3.63}, "method": "Learned potentials made this structure. NEP89 quenched the two films, and PET-MAD relaxed them, and then, with every mass set to 25 u, melted the middle of the stack at 5000 K, held it at 3200 K for 4.5 ps, cooled it to 1400 K in 9 ps and then to 100 K, and relaxed it. r²SCAN in our DFT code at 500 eV (PAW, Γ point, dipole correction) then relaxed it for up to 12 steps, towards 0.12 eV/Å. Atoms tagged 0 stayed where the potentials put them, and those tagged 2 moved as one body. The undoped stacks' and crystalline oxides' values were calculated beforehand in our DFT code, with the same PAW files. A threshold shift is the vacuum step of a blank, which is the same stack with a layer of HfO₂, less this stack's. The learned potential is poor for open 4f shells, so it melted Y in place of Dy, and only the DFT relaxation tells the two apart. There Dy is trivalent, with its 4f electrons held in the core, so their levels are left out of the gap. The learned potential is poor for open 4f shells, so it melted Y in place of Sm, and only the DFT relaxation tells the two apart. There Sm is trivalent, with its 4f electrons held in the core, so their levels are left out of the gap.", "check_against_measurements": "This method missed its check: for six elements, differences between mean shifts were 0.32 V off, where 0.25 was allowed and predicting no change gives 0.44. That supports a large change's direction, and not its size. The other quantities are unchecked. Measured with Dy alone, in other stacks: about −0.25 V from a 1 nm cap, of which an unknown share reached the interface (Van Elshocht et al., Journal of Vacuum Science and Technology B 27, 209, 2009). No measured shift was compared for Sm.", "limits": "There is no silicon channel, gate metal or fixed charge, and the layer was put at the interface by hand. The potentials have no explicit long-range electrostatics. PET-MAD's energies favour large dipoles more than r²SCAN's do, so it probably exaggerates differences between layers. The slab's free faces can set its gap. The melt's height is fixed by an assumed volume for each oxide, which the added thickness mostly repeats.", "note": "This is one small glass. Its step scatters from glass to glass by 0.6 to 1.2 V, depending on the layer, so only the mean of many is a prediction. A state's shares are as our DFT code divides it among the atoms, and another division would give other shares.", "caution": "Some of these results are doubtful; see the notes after them.", "zero_of_the_shifts": "The blank only adds HfO₂ to HfO₂, which should shift nothing, yet its vacuum step lies 0.26 ± 0.05 V from that of the stack with no layer, for an unknown cause. So the zero of these shifts is unsure by about that much, and those from the blank were mostly more negative than the measured ones.", "threshold_shift_of_all_cells_V": {"mean": -0.524, "standard_error": 0.077, "cells": 128, "mean_from_the_stack_with_no_layer": -0.259}, "r2SCAN": {"vacuum_step_hafnia_less_silica_eV": -0.787, "slab_gap_eV": 4.079, "highest_filled_state_shares": {"O": 0.93, "Si": 0.0, "Hf": 0.02, "Sm": 0.02, "Dy": 0.03}, "lowest_empty_state_shares": {"O": 0.39, "Si": 0.0, "Hf": 0.61, "Sm": 0.0, "Dy": 0.0}, "threshold_shift_V": -0.609, "largest_force_left_eV_per_angstrom": 0.12, "dopants": {"Dy": {"effective_coordination_number": 4.54, "oxygen_bond_angstrom": 2.257, "share_of_its_oxygens_on_Si": 0.41, "share_of_its_oxygens_on_Hf": 0.53}, "Sm": {"effective_coordination_number": 5.32, "oxygen_bond_angstrom": 2.323, "share_of_its_oxygens_on_Si": 0.4, "share_of_its_oxygens_on_Hf": 0.5}}, "Si_O_Si_bridges": 42, "oxygens_on_one_Si": 12, "O_O_bonds": 0}, "structure_from_the_learned_potentials": {"cell_angstrom": [10.5, 10.5, 29.0], "elements": "O O Si O Si O O O O O Si Si O O O O O O O Si O O Si O O O O O Si O O O O Si O Si O Si O O Si O O O Si O O O Si O Si Si Si Si Si O O O O O O O O O Si Si Si Si O Si O Si O O O Hf O O O O O O O Hf Hf O O O O O Hf Hf O O O O O O Hf Hf O O Hf O Hf O O Hf Hf O Hf Hf O O Hf O Hf O O Hf O O O O O O Hf O Hf O O Hf O O O Hf O Hf Hf O O Hf Hf O Sm O Dy Sm O Dy O Dy O Dy Sm O Sm O O O O O O O", "tags": "11101100100001111100010011001010101110101001101101000000001100000111111121221212111222211121221111211111122112211222122221212222112211121122211211111111111111111111", "positions_angstrom": [[1.572, 3.547, 12.1], [10.085, 3.988, 8.896], [2.306, 0.487, 9.31], [2.556, 7.418, 8.576], [2.229, 2.123, 11.707], [1.886, 1.086, 12.925], [2.048, 0.667, 7.749], [3.734, 3.728, 5.815], [1.702, 9.555, 9.692], [0.396, 8.59, 7.531], [4.088, 7.032, 8.225], [5.14, 9.681, 6.696], [4.251, 5.845, 7.138], [3.827, 2.382, 11.457], [0.345, 7.507, 16.204], [5.628, 9.56, 15.826], [0.174, 7.463, 9.844], [9.912, 4.801, 11.281], [7.866, 5.01, 7.426], [4.957, 4.532, 6.5], [5.914, 10.472, 7.898], [8.129, 0.06, 9.323], [1.022, 4.642, 8.389], [4.654, 8.32, 7.435], [6.256, 1.623, 10.361], [6.532, 8.728, 10.037], [7.579, 8.41, 7.727], [7.849, 2.363, 8.165], [6.913, 10.099, 14.982], [9.134, 9.117, 5.654], [3.843, 9.014, 14.037], [1.551, 3.405, 7.477], [7.558, 4.323, 9.771], [1.189, 8.236, 8.879], [6.412, 9.843, 13.442], [9.107, 3.91, 10.162], [0.569, 9.111, 12.698], [7.139, 3.821, 8.245], [1.333, 6.199, 12.322], [9.204, 5.132, 5.283], [1.104, 4.927, 11.373], [6.347, 9.361, 5.621], [3.873, 10.435, 6.023], [1.737, 4.965, 9.826], [0.867, 10.431, 13.556], [7.524, 7.031, 5.54], [7.023, 6.516, 11.529], [1.608, 1.58, 10.302], [2.306, 0.413, 6.165], [3.909, 0.643, 9.512], [7.704, 5.474, 5.878], [7.001, 9.549, 8.721], [0.225, 5.644, 5.671], [2.143, 3.384, 5.935], [7.676, 8.526, 6.101], [5.615, 3.677, 7.716], [6.231, 4.824, 5.471], [2.024, 1.841, 5.432], [4.975, 6.702, 9.578], [8.831, 2.333, 10.649], [0.423, 7.21, 5.215], [0.58, 5.734, 7.264], [1.295, 9.807, 5.499], [1.266, 4.502, 5.106], [0.193, 8.676, 5.939], [5.874, 7.422, 10.757], [7.335, 5.911, 13.101], [7.745, 1.59, 9.641], [7.474, 4.307, 13.278], [4.921, 9.319, 12.886], [4.617, 0.057, 11.905], [4.74, 1.191, 10.792], [9.15, 6.95, 22.059], [1.897, 3.042, 18.042], [7.4, 9.702, 23.833], [5.653, 8.414, 23.453], [9.245, 0.061, 18.122], [2.154, 4.43, 21.869], [2.311, 8.343, 17.948], [3.904, 2.02, 23.892], [5.53, 5.599, 18.28], [6.196, 6.601, 14.055], [3.506, 1.659, 16.367], [9.156, 3.171, 23.457], [0.402, 0.586, 22.359], [5.658, 4.422, 21.873], [0.406, 2.02, 23.886], [5.836, 8.041, 18.023], [3.93, 0.364, 20.248], [9.973, 0.666, 13.987], [9.151, 8.414, 23.452], [9.113, 9.373, 19.769], [3.897, 9.704, 23.827], [7.401, 7.262, 23.88], [8.92, 2.694, 18.631], [5.295, 0.215, 18.129], [3.861, 5.627, 20.199], [9.104, 7.964, 18.249], [7.402, 5.831, 22.353], [5.664, 9.475, 19.724], [7.486, 6.418, 16.515], [2.189, 5.763, 18.228], [3.902, 6.923, 18.383], [7.368, 0.295, 20.072], [2.225, 9.507, 19.746], [3.899, 7.264, 23.879], [3.902, 4.459, 23.825], [2.096, 4.324, 19.704], [0.298, 1.611, 18.602], [0.398, 9.705, 23.824], [3.9, 5.833, 22.353], [7.432, 6.769, 18.521], [7.46, 5.255, 20.046], [7.406, 2.018, 23.894], [3.902, 0.586, 22.365], [0.404, 4.461, 23.821], [5.979, 7.503, 15.795], [5.656, 9.672, 21.875], [2.153, 6.952, 22.055], [5.656, 3.168, 23.46], [2.155, 1.7, 22.071], [5.795, 2.777, 18.491], [5.652, 6.946, 22.063], [0.339, 0.321, 20.227], [2.149, 9.676, 21.869], [9.154, 4.425, 21.87], [2.155, 3.172, 23.455], [5.655, 1.697, 22.078], [3.868, 1.694, 18.434], [9.542, 5.458, 18.018], [9.153, 1.7, 22.073], [7.404, 0.583, 22.366], [0.288, 1.381, 16.609], [8.814, 6.537, 13.52], [0.499, 8.351, 19.842], [2.151, 8.416, 23.449], [4.014, 7.126, 16.21], [5.459, 4.288, 19.748], [0.401, 5.835, 22.347], [7.406, 4.458, 23.828], [9.146, 9.675, 21.873], [9.369, 4.315, 19.711], [0.521, 7.036, 18.296], [0.402, 7.265, 23.875], [9.968, 9.819, 16.094], [0.429, 5.676, 20.178], [3.44, 10.024, 16.117], [9.511, 5.688, 15.598], [4.937, 7.997, 11.932], [8.557, 2.481, 13.992], [9.729, 3.571, 15.249], [2.148, 7.051, 14.841], [1.492, 9.855, 14.995], [1.502, 3.014, 15.865], [10.063, 7.463, 11.859], [3.745, 3.126, 19.898], [7.32, 1.337, 17.955], [1.411, 5.171, 15.288], [7.354, 8.207, 20.044], [0.467, 3.109, 20.084], [8.023, 9.001, 15.393], [7.398, 1.099, 15.429], [2.178, 0.433, 18.351], [3.957, 8.306, 19.886]]}, "structure_after_r2SCAN": {"cell_angstrom": [10.5, 10.5, 29.0], "elements": "O O Si O Si O O O O O Si Si O O O O O O O Si O O Si O O O O O Si O O O O Si O Si O Si O O Si O O O Si O O O Si O Si Si Si Si Si O O O O O O O O O Si Si Si Si O Si O Si O O O Hf O O O O O O O Hf Hf O O O O O Hf Hf O O O O O O Hf Hf O O Hf O Hf O O Hf Hf O Hf Hf O O Hf O Hf O O Hf O O O O O O Hf O Hf O O Hf O O O Hf O Hf Hf O O Hf Hf O Sm O Dy Sm O Dy O Dy O Dy Sm O Sm O O O O O O O", "tags": "11101100100001111100010011001010101110101001101101000000001100000111111121221212111222211121221111211111122112211222122221212222112211121122211211111111111111111111", "positions_angstrom": [[1.674, 3.68, 12.062], [10.088, 3.97, 8.887], [2.304, 0.503, 9.307], [2.556, 7.418, 8.576], [2.308, 2.257, 11.648], [1.985, 1.29, 12.921], [2.048, 0.667, 7.749], [3.734, 3.728, 5.815], [1.69, 9.57, 9.683], [0.396, 8.59, 7.531], [4.088, 7.032, 8.225], [5.14, 9.681, 6.696], [4.251, 5.845, 7.138], [3.897, 2.496, 11.347], [0.397, 7.607, 15.883], [5.664, 9.78, 15.502], [0.15, 7.423, 9.776], [9.922, 4.763, 11.283], [7.866, 5.01, 7.426], [4.957, 4.532, 6.5], [5.914, 10.472, 7.898], [8.148, 0.049, 9.321], [1.022, 4.642, 8.389], [4.654, 8.32, 7.435], [6.273, 1.604, 10.345], [6.482, 8.762, 10.014], [7.579, 8.41, 7.727], [7.849, 2.363, 8.165], [6.924, 10.196, 14.575], [9.134, 9.117, 5.654], [3.84, 8.995, 13.894], [1.551, 3.405, 7.477], [7.565, 4.31, 9.764], [1.189, 8.236, 8.879], [6.402, 9.751, 13.079], [9.114, 3.915, 10.153], [0.918, 9.191, 12.523], [7.139, 3.821, 8.245], [1.277, 6.315, 12.27], [9.204, 5.132, 5.283], [1.088, 5.022, 11.351], [6.347, 9.361, 5.621], [3.873, 10.435, 6.023], [1.727, 5.015, 9.806], [0.997, 10.535, 13.399], [7.524, 7.031, 5.54], [6.998, 6.551, 11.377], [1.638, 1.622, 10.3], [2.306, 0.413, 6.165], [3.91, 0.696, 9.436], [7.704, 5.474, 5.878], [7.001, 9.549, 8.721], [0.225, 5.644, 5.671], [2.143, 3.384, 5.935], [7.676, 8.526, 6.101], [5.615, 3.677, 7.716], [6.231, 4.824, 5.471], [2.024, 1.841, 5.432], [5.002, 6.644, 9.507], [8.826, 2.332, 10.664], [0.423, 7.21, 5.215], [0.58, 5.734, 7.264], [1.295, 9.807, 5.499], [1.266, 4.502, 5.106], [0.193, 8.676, 5.939], [5.83, 7.424, 10.671], [7.281, 5.921, 12.919], [7.754, 1.58, 9.63], [7.44, 4.324, 13.012], [4.839, 9.309, 12.691], [4.465, 0.106, 11.815], [4.731, 1.235, 10.721], [9.134, 7.199, 21.703], [1.929, 3.247, 17.684], [7.384, 9.951, 23.477], [5.637, 8.662, 23.097], [9.232, 0.321, 17.819], [2.139, 4.679, 21.513], [2.321, 8.571, 17.621], [3.888, 2.269, 23.536], [5.541, 5.821, 17.952], [6.11, 6.592, 13.83], [3.534, 1.834, 16.034], [9.141, 3.42, 23.101], [0.386, 0.835, 22.003], [5.642, 4.67, 21.516], [0.39, 2.269, 23.53], [5.839, 8.263, 17.688], [3.903, 0.618, 19.899], [10.0, 0.63, 13.628], [9.135, 8.663, 23.096], [9.102, 9.618, 19.43], [3.882, 9.953, 23.471], [7.386, 7.511, 23.524], [8.895, 2.951, 18.257], [5.204, 0.401, 17.772], [3.857, 5.858, 19.852], [9.12, 8.24, 17.854], [7.386, 6.08, 21.997], [5.658, 9.707, 19.377], [7.472, 6.604, 16.209], [2.183, 5.991, 17.906], [3.906, 7.134, 18.078], [7.332, 0.53, 19.706], [2.215, 9.747, 19.409], [3.883, 7.513, 23.523], [3.886, 4.708, 23.469], [2.086, 4.54, 19.352], [0.283, 1.85, 18.231], [0.382, 9.954, 23.468], [3.885, 6.082, 21.997], [7.447, 6.994, 18.182], [7.447, 5.49, 19.711], [7.39, 2.267, 23.538], [3.887, 0.835, 22.009], [0.388, 4.71, 23.464], [5.969, 7.669, 15.488], [5.64, 9.921, 21.518], [2.137, 7.201, 21.699], [5.641, 3.417, 23.104], [2.139, 1.949, 21.715], [5.744, 3.004, 18.144], [5.636, 7.195, 21.707], [0.334, 0.564, 19.878], [2.134, 9.925, 21.513], [9.139, 4.674, 21.514], [2.139, 3.421, 23.099], [5.639, 1.946, 21.722], [3.826, 1.946, 18.105], [9.503, 5.7, 17.725], [9.137, 1.949, 21.717], [7.388, 0.832, 22.01], [0.268, 1.597, 16.266], [8.735, 6.588, 13.333], [0.486, 8.589, 19.5], [2.135, 8.665, 23.092], [4.029, 7.251, 15.952], [5.45, 4.515, 19.407], [0.385, 6.084, 21.991], [7.391, 4.707, 23.472], [9.13, 9.924, 21.517], [9.342, 4.525, 19.385], [0.521, 7.236, 18.0], [0.387, 7.514, 23.519], [9.962, 9.871, 15.865], [0.408, 5.911, 19.829], [3.486, 10.168, 15.954], [9.584, 5.697, 15.314], [4.784, 7.991, 11.742], [8.655, 2.507, 13.484], [9.876, 3.595, 14.685], [2.194, 7.173, 14.564], [1.562, 10.025, 14.857], [1.612, 3.084, 15.442], [9.999, 7.726, 11.802], [3.728, 3.368, 19.579], [7.275, 1.56, 17.464], [1.499, 5.256, 15.055], [7.371, 8.438, 19.696], [0.457, 3.344, 19.716], [8.005, 9.089, 15.018], [7.427, 1.214, 14.894], [2.158, 0.642, 17.992], [3.954, 8.548, 19.562]]}, "notes_on_the_results": {"known_limit": "Where our DFT code holds a lanthanide's 4f shell in the core, it uses pslibrary's PAW files with an added f projector. That projector was set by agreement with VASP, so a repeat in VASP isn't wholly independent. "}, "run_times": ["melt and quench of 2 cells with the learned potential PET-MAD, 64 runs (164 atoms): 3,714 to 6,602 s each on 4 vCPUs (AMD EPYC).", "r²SCAN relaxation in our DFT code, 128 runs (164 atoms): 125 to 1,239 s each on 16 vCPUs (AMD EPYC, Intel Xeon).", "HSE06 single point in our DFT code, 4 runs (164 atoms): 522 to 854 s each on 16 vCPUs (AMD EPYC, Intel Xeon)."]}